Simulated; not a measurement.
{"formula": "Ba9La2S12", "space_group": "C2/m", "property": "orbital make-up of the electronic states", "method": {"name": "r²SCAN+rVV10, with Löwdin's projections of the states", "program": "our DFT code", "known_error": "In our tests on 61 crystals, our DFT code and VASP agreed within 0.05 eV on a centre and 1 point on a share nine times in ten, but another choice of orbitals often changes a share by 10 to 60% of itself, and typically moves a centre by 0.1 eV, or by 0.3 for an early metal's d and 0.7 for a metal's p."}, "notes": ["Our DFT code projects the states on free atoms' orbitals, made orthogonal by Löwdin's method, and our own script averages over energy, so counts and shares are approximate.", "A shell's centre is the mean energy of the middle 80% of its filled states, over all its element's atoms, and its marks are the means around their 10% and 90% points. Its count includes its share of the bonds, so a formally empty shell has one too.", "Energies are from the valence-band top, and states are counted down to −12 eV, or −17 for Ba 5p, La 5d and S 3p. A shell may have gaps between its marks, so its centre is a mean and needn't be a level. Weight in a distant band can pull a mark far out, and the centre too.", "The shares of the highest filled and the lowest empty state are means over any states that are degenerate with them. Those within 0.3 eV can differ, since a flatter band nearby can outweigh that state.", "The rest of the states lies in shells that aren't named, such as most elements' outer s, or in no orbital, as between the atoms. Most metals' empty p shells aren't projected on, so their neighbours' counts and shares take in part of that weight.", "The empty d shell of Ba is projected on for the shares, and not for the counts.", "The d shells of Ba and La are wide enough to take in part of the neighbours' states, so their weight in the filled states can be too high.", "The f shell of La is empty in the free atom, so its count is mixed in from other states, and its weight in the filled states depends much on the projection.", "These states are calculated without spin–orbit coupling, which would split Ba 5p.", "The remaining notes are on the crystal's structure and ground state.", "The gap in r²SCAN+rVV10 is typically 20 to 30% too narrow, by our tests."], "values": {"filled_shells": {"Ba 5p": {"electrons_per_atom": 6.0, "centre_eV": -11.52, "lower_mark_eV": -12.2, "upper_mark_eV": -10.3}, "La 5d": {"electrons_per_atom": 1.7, "centre_eV": null, "lower_mark_eV": null, "upper_mark_eV": -0.6}, "La 4f": {"electrons_per_atom": 0.2, "centre_eV": -0.55, "lower_mark_eV": -3.4, "upper_mark_eV": -0.1}, "S 3p": {"electrons_per_atom": 5.3, "centre_eV": -0.82, "lower_mark_eV": -1.6, "upper_mark_eV": -0.2}}, "shares_within_0.3_eV_of_the_valence_band_top_percent": {"S 3p": 89, "Ba 5d": 5, "La 4f": 1, "La 5d": 1, "the rest": 4}, "shares_within_0.3_eV_of_the_conduction_band_bottom_percent": {"Ba 5d": 77, "La 5d": 13, "S 3p": 4, "La 4f": 2, "the rest": 3}, "shares_of_the_highest_filled_state_percent": {"S 3p": 94, "La 4f": 3, "the rest": 3}, "shares_of_the_lowest_empty_state_percent": {"Ba 5d": 78, "La 5d": 14, "S 3p": 3, "La 4f": 1, "the rest": 3}}, "structure": {"cell": {"a": 7.716, "b": 13.362, "c": 14.67, "beta": 100.1}, "sites": [["Ba", "2a", 0, 0, 0], ["Ba", "4g", 0, 0.3305, 0], ["Ba", "4i", 0.2591, 0, 0.741], ["Ba", "8j", 0.2406, 0.3395, 0.7407], ["La", "4h", 0, 0.1667, 0.5], ["S", "4i", 0.0972, 0, 0.3874], ["S", "4i", 0.3757, 0, 0.1253], ["S", "8j", 0.123, 0.1664, 0.8685], ["S", "8j", 0.1451, 0.3173, 0.3874]], "relaxed_in": "r²SCAN+rVV10", "starting_structure": "a calculated one from the Materials Project"}, "ground_state": {"method": "r²SCAN+rVV10", "program": "our DFT code", "energy_above_hull_meV_per_atom": 51, "magnetic_order": "none"}, "notes_on_the_results": {"notes": ["Part of La 5d lies far down, among the s bands, which pull its lower mark down to −10.6 eV, and can pull its centre too, which comes out at −2.25 eV, so neither is given as a value.", "The highest energy at which Ba 5p holds most of the states is −11.29 eV, and the next band begins 0.45 eV above that."]}, "run_times": {"this_property": ["Our DFT code, r²SCAN+rVV10 single point with density of states, 2 runs (23 atoms, 48 k-points, 324-point k-mesh for the density of states): 1.7 to 1.9 min each on 16 vCPUs (AMD EPYC).", "Of these, the runs added for the analysis of the shells (methods run: r²SCAN+rVV10) used 27 vCPU-minutes.", "Of these, the runs added for the analysis of the band edges (methods run: r²SCAN+rVV10) used 30 vCPU-minutes.", "A calculation may also rest on runs that weren't added for it."]}}